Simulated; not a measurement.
{"formula": "LaBi2O4I", "space_group": "P4/mmm", "property": "elastic stiffness", "method": {"name": "r²SCAN, from the stresses under strains of about 1% with the atoms relaxed, at 0 K", "program": "dft", "known_error": "In our tests of r²SCAN on semiconductors and insulators without moments, the bulk modulus was typically 6% from the measured one (167 crystals), and the shear modulus 4%, mostly too high (57)."}, "notes": ["The constants are the independent ones, in Voigt's notation, with x along a and y in the plane of a and b.", "The first three moduli are a polycrystal's, as Hill's means of Reuss's and Voigt's bounds, and they give the sound speeds and the Debye temperature. The hydrostatic bulk modulus is a single crystal's, in the limit of zero pressure. The minimum conductivity is Cahill's estimate of what vibrations alone would carry in the same solid fully disordered, at high temperature, and isn't the crystal's.", "An elastically stable crystal can still have unstable vibrations.", "The values leave out spin–orbit coupling.", "The remaining notes are on the crystal's structure and ground state.", "The gap in r²SCAN is typically 20 to 30% too narrow, by our tests.", "With spin–orbit coupling a gap in r²SCAN is usually too narrow, so it needn't be nearer the real one than the gap without."], "values": {"bulk_modulus_GPa": 66.2, "shear_modulus_GPa": 35.2, "young_modulus_GPa": 89.7, "poisson_ratio": 0.27, "elastically_stable": true, "elastic_constants_GPa": {"C11": 152, "C12": 70.2, "C13": 31.6, "C33": 76.8, "C44": 22.2, "C66": 66.8}, "density_g_per_cm3": 7.89, "hydrostatic_bulk_modulus_GPa": 60.4, "bulk_modulus_bounds_GPa": [60.4, 72.0], "shear_modulus_bounds_GPa": [31.6, 38.8], "universal_anisotropy_index": 1.3, "bulk_over_shear_modulus": 1.88, "young_moduli_along_x_y_z_GPa": [116, 116, 67.8], "linear_compressibilities_along_x_y_z_per_TPa": [2.99, 2.99, 10.6], "longitudinal_sound_speed_km_per_s": 3.79, "transverse_sound_speed_km_per_s": 2.11, "mean_sound_speed_km_per_s": 2.35, "debye_temperature_K": 259, "minimum_lattice_thermal_conductivity_W_per_m_K": 0.61}, "structure": {"cell": {"a": 4.008, "c": 9.791}, "sites": [["La", "1a", 0, 0, 0], ["Bi", "2h", 0.5, 0.5, 0.2607], ["O", "4i", 0, 0.5, 0.1539], ["I", "1b", 0, 0, 0.5]], "relaxed_in": "r²SCAN", "starting_structure": "a measured one from the Crystallography Open Database"}, "ground_state": {"method": "r²SCAN", "program": "dft", "energy_above_hull_meV_per_atom": 0, "magnetic_order": "none"}, "run_times": {"this_property": ["r²SCAN relaxation in a fixed cell for the elastic constants, 5 runs (8 atoms, 100 k-points): from 7 s (1 step) to 23 s (5 steps) on 4 vCPUs (AMD EPYC), summing to 94 s."]}}